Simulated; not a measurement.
{"formula": "Nb4Zn2C", "space_group": "Fd-3m", "property": "electric field gradients and quadrupole couplings", "method": {"name": "r²SCAN", "program": "dft", "known_error": "In our tests on 74 crystals, 83 quadrupole couplings of various elements lay typically 10% from the measured ones, and within 25% four times in five, though small ones can be far off."}, "notes": ["The gradients are for atoms at rest. Vzz is the tensor's principal value of largest size. A coupling is the size of eQVzz/h, for the isotope's tabulated quadrupole moment Q (Stone, IAEA, INDC(NDS)-0833, 2021). A site's number counts its element's sites in the structure's order."], "caution": "Some of these results are doubtful; see the notes after them.", "structure": {"origin_choice": 2, "cell": {"a": 11.873}, "sites": [["Nb", "16c", 0, 0, 0], ["Nb", "48f", 0.4352, 0.125, 0.125], ["Zn", "32e", 0.2141, 0.2141, 0.2141], ["C", "16d", 0.5, 0.5, 0.5]], "relaxed_in": "r²SCAN", "starting_structure": "a calculated one from the Materials Project"}, "values": {"sites": {"Nb1": {"Vzz_1e21_V_per_m2": 12.2, "asymmetry": 0.0, "Vzz_axis": "along ⟨111⟩", "isotope": "93Nb", "quadrupole_coupling_size_MHz": 94.2, "highest_NQR_line_MHz": 15.7}, "Nb2": {"Vzz_1e21_V_per_m2": -8.33, "asymmetry": 0.06, "Vzz_axis": "along ⟨110⟩", "isotope": "93Nb", "quadrupole_coupling_size_MHz": 64.4, "highest_NQR_line_MHz": 10.7}, "Zn": {"Vzz_1e21_V_per_m2": 3.7, "asymmetry": 0.0, "isotope": "67Zn", "quadrupole_coupling_size_MHz": 10.9, "highest_NQR_line_MHz": 3.28}, "C": {"Vzz_1e21_V_per_m2": -0.37, "asymmetry": 0.0}}}, "ground_state": {"method": "r²SCAN", "program": "dft", "energy_above_hull_meV_per_atom": 74, "magnetic_order": "none"}, "notes_on_the_results": {"notes": ["By Löwdin's projections, Nb1's d orbitals hold 4.73 electrons, and dxy + dx²−y² − (dxz + dyz)/2 − dz² is +0.02, with z along the axis of Vzz; Nb2's d orbitals hold 4.34 electrons, and dxy + dx²−y² − (dxz + dyz)/2 − dz² is +0.16, with z along the axis of Vzz. These counts move charge from anions to cations, so they compare only between sites with like neighbours, and to about 0.03 electron. A positive imbalance makes Vzz more positive, but uneven p orbitals, which aren't counted, often outweigh it.", "At Zn and C, a coarser mesh of k-points may change the gradient by up to a quarter, or by 0.04 × 10²¹ V/m² where it is small."]}, "run_times": {"this_property": ["r²SCAN single point with electric field gradients (28 atoms, 6×6×6 k-mesh): 11 s on 16 vCPUs (AMD EPYC).", "r²SCAN single point with electric field gradients (28 atoms, 5×5×5 k-mesh): 19 s on 4 vCPUs (AMD EPYC).", "r²SCAN single point (28 atoms, 6×6×6 k-mesh): 14 s on 16 vCPUs (AMD EPYC).", "Together these used 7.9 vCPU-minutes."]}}